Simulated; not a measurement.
{"material": "amorphous Zn₆₀Ga₂₀W₂₀ oxide", "nominal_atomic_percent": {"Ga": 8.0, "O": 60.0, "W": 8.0, "Zn": 24.0}, "how_its_cells_were_made": "The learned potential PET-MAD-S 1.6 cooled 6 melts of about 100 atoms (starting temperature 3400 to 4100 K) at 75 to 91 K/ps, with its pressure corrected to DFT's, to 45% of their starting temperature, and then to 300 K in a few ps. VASP, in r²SCAN+rVV10 without spin, then relaxed each glass's atoms and volume at 0 K. Springs kept the hot anions from pairing. So fast a quench leaves more disorder than a real glass has, and the composition may really crystallise or unmix.", "cell": "Number 3 of 6. One cell's values scatter about the glass's.", "atoms_in_the_cell": {"Ga": 8, "O": 60, "W": 8, "Zn": 24}, "structure": {"method": "A learned potential's quench, last relaxed in r²SCAN+rVV10 by our DFT code.", "cubic_cell_side_angstrom": 10.716, "positions_angstrom": {"Ga": [[2.84, 4.4, 2.24], [2.73, 9.18, 8.97], [7.47, 1.03, 1.01], [3.73, 6.06, 10.54], [1.29, 6.94, 2.25], [5.95, 5.35, 1.38], [9.24, 10.52, 4.6], [8.82, 7.58, 4.65]], "O": [[1.38, 1.41, 9.64], [1.89, 7.23, 6.69], [10.3, 9.61, 10.28], [4.64, 8.33, 4.58], [9.21, 3.39, 9.6], [3.31, 3.32, 3.65], [8.08, 9.96, 1.44], [3.28, 10.42, 10.18], [1.12, 5.53, 3.53], [3.16, 0.61, 4.0], [5.62, 6.1, 10.36], [9.96, 1.77, 7.24], [10.66, 7.74, 1.3], [1.44, 0.22, 1.5], [6.01, 9.61, 9.7], [4.38, 10.52, 6.94], [4.99, 9.47, 2.3], [10.5, 7.42, 5.33], [1.84, 9.47, 5.26], [3.21, 5.48, 8.87], [7.94, 9.18, 4.35], [6.8, 3.0, 0.25], [6.22, 4.27, 2.94], [8.01, 0.81, 9.99], [1.92, 3.01, 1.03], [5.17, 5.55, 6.19], [7.57, 6.44, 5.39], [10.37, 4.49, 6.41], [6.86, 0.43, 7.54], [10.35, 7.98, 8.05], [3.96, 2.95, 8.91], [4.1, 1.55, 0.98], [2.23, 2.21, 6.91], [1.73, 7.88, 9.83], [8.77, 3.86, 4.29], [5.59, 2.46, 4.82], [8.51, 7.76, 10.26], [1.48, 9.86, 7.81], [1.06, 3.9, 8.84], [2.06, 5.71, 1.03], [4.28, 4.5, 0.96], [7.82, 5.33, 0.82], [2.68, 4.69, 6.42], [10.11, 4.32, 1.34], [6.05, 6.97, 2.45], [8.73, 2.25, 1.74], [3.78, 5.98, 3.19], [10.46, 5.98, 9.89], [3.94, 7.64, 0.89], [8.43, 1.4, 4.93], [8.05, 5.67, 8.13], [2.41, 8.26, 2.9], [7.86, 3.14, 6.84], [4.18, 8.31, 8.24], [10.47, 10.18, 3.34], [8.93, 6.5, 3.12], [6.4, 1.08, 2.54], [0.34, 2.35, 4.84], [10.03, 9.86, 6.15], [6.57, 8.44, 7.07]], "W": [[0.72, 8.71, 6.43], [2.62, 3.73, 7.97], [2.33, 1.27, 0.41], [8.57, 3.64, 0.53], [10.63, 7.84, 9.8], [4.31, 7.68, 2.79], [5.71, 9.73, 7.88], [9.64, 2.92, 5.76]], "Zn": [[6.79, 9.78, 2.91], [6.65, 1.68, 6.12], [3.77, 9.97, 5.22], [7.37, 5.45, 3.79], [0.92, 1.01, 7.81], [8.11, 9.63, 10.13], [4.57, 1.63, 3.08], [10.12, 9.84, 1.51], [5.88, 7.31, 5.62], [4.92, 2.98, 10.59], [6.99, 4.95, 6.79], [0.87, 4.51, 0.01], [3.69, 6.55, 7.29], [9.79, 4.99, 8.29], [10.08, 4.83, 3.21], [7.25, 2.58, 3.54], [4.73, 4.27, 4.69], [4.69, 9.51, 0.42], [8.34, 1.83, 8.43], [1.15, 5.75, 5.51], [1.69, 10.14, 3.34], [2.32, 2.16, 4.9], [8.74, 7.1, 1.34], [7.2, 6.52, 9.5]]}}, "density": {"method": "The volume that VASP's r²SCAN+rVV10 gave after the learned potential's quench.", "known_error": "It was 4% from the measured density (root mean square) in 45 oxide glasses and dense films.", "g_per_cm3": 6.15}, "thermal_conductivity": {"method": "Calculated by the harmonic theory of Allen and Feldman, in r²SCAN+rVV10 without spin, by our plane-wave PAW DFT code. That relaxed the cell's atoms again at its volume, to 0.003 eV/Å, and found its force constants by perturbation theory, at 500 eV and Γ. They were interpolated to 4×4×4 wavevectors, with the long-ranged forces of the Born charges. A mode's diffusivity sums its couplings to the others by the heat flux, and we gave that sum's delta function a Gaussian's standard deviation of 0.99 meV, which is four spacings of the lower half of the modes. The modes have Bose–Einstein statistics, and the structure is frozen at every temperature. Anharmonicity, the long free paths of sound waves, any electrons' heat and a film's interfaces are left out.", "known_error": "It usually reads low, and it failed its check on films. For about 55 bulk oxide glasses at room temperature, it gave a median 0.8 of the measured value, and 0.65 to 1.1 for eight in ten. About a quarter of those were measured as diffusivities, which we multiplied by our own heat capacities. For 19 oxide and nitride films the median was 0.8 too, but that range was 0.5 to 1.6, and it predicted the changes between one laboratory's films no better than assuming none. In–Zn and In–Ga–Zn oxides read 0.45 to 0.75, and no oxide of Hf or Zr could be checked. Other temperatures are nearly unchecked, and the cold values can be much lower still, as Si₃N₄'s was at 100 K.", "at_300_k_w_per_m_k": 0.705, "along_x_y_and_z_at_300_k_w_per_m_k": [0.672, 0.696, 0.748], "by_temperature_w_per_m_k": {"100 K": 0.408, "150 K": 0.528, "200 K": 0.609, "250 K": 0.665, "300 K": 0.705, "400 K": 0.756, "500 K": 0.784, "600 K": 0.801}}, "dielectric_response": {"method": "Perturbation theory in r²SCAN+rVV10 by our DFT code, on a shifted 2×2×2 mesh, with the ions' part from the harmonic modes at Γ. One soft mode can dominate that part in a cell.", "known_error": "These weren't themselves checked against measurements. In 356 oxide cells both constants were a median 2% above those of a method in VASP, whose static constant erred by about 25% against measured oxides. That one was 1.6 to 1.8 times too high for five of nine films with much La or Zr, and only 0.4 to 0.6 of the four highest measured constants, those of Nb₂O₅, SrTa₂O₆, LaLuO₃ and a bismuth borate.", "electronic_dielectric_constant": 4.13, "static_dielectric_constant": 15.8, "mean_born_charges_e": {"Ga": 3.07, "O": -2.11, "W": 5.99, "Zn": 2.26}}, "run_times": ["r²SCAN+rVV10 relaxation, perturbation theory with a field and Allen–Feldman sums in our DFT code (100 atoms): 649 s on 16 vCPUs (AMD EPYC)."]}